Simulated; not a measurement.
{"formula": "KHg2(SO3)Cl3", "space_group": "Cmc2_1", "property": "piezoelectric response", "method": {"name": "r²SCAN+rVV10, from the Berry phases and stresses of strained cells, the Born charges and the vibrations at Γ, at 0 K, with the response to a field in r²SCAN", "program": "dft", "known_error": "In our tests of r²SCAN on three crystals like wurtzite, d₃₃ was 2 to 20% from the measured one, and a soft crystal's coefficients, or those whose electrons' and atoms' parts largely cancel, can be much further off."}, "notes": ["The coefficients are the independent ones of one domain, in Voigt's notation, with x along a and y in the plane of a and b. e is for a held strain, and d for a free crystal. Both change sign in the inverted crystal.", "The values leave out spin–orbit coupling.", "The remaining notes are on the crystal's structure and ground state.", "The gap in r²SCAN+rVV10 is typically 20 to 30% too narrow, by our tests."], "caution": "Some of these results are doubtful; see the notes after them.", "structure": {"cell": {"a": 5.812, "b": 21.421, "c": 6.776}, "sites": [["K", "4a", 0, 0.2359, 0], ["Hg", "4a", 0, 0.06, 0.4668], ["Hg", "4a", 0, 0.4001, 0.3641], ["S", "4a", 0, 0.1682, 0.5502], ["Cl", "4a", 0, 0.0522, 0.9426], ["Cl", "4a", 0, 0.3448, 0.6578], ["Cl", "4a", 0, 0.4645, 0.0849], ["O", "4a", 0, 0.2073, 0.3743], ["O", "8b", 0.2092, 0.1775, 0.671]], "relaxed_in": "r²SCAN+rVV10", "starting_structure": "a calculated one from the Materials Project"}, "values": {"largest_longitudinal_e_C_per_m2": null, "largest_longitudinal_d_pC_per_N": null, "largest_shear_d_pC_per_N": null, "size_of_hydrostatic_d_pC_per_N": null, "largest_longitudinal_g_mV_m_per_N": null, "largest_thickness_coupling_k2_percent": null, "largest_shear_thickness_coupling_k2_percent": null, "largest_clamped_film_e31f_C_per_m2": null, "largest_harvesting_figure_GPa": null, "e_C_per_m2": null, "d_pC_per_N": null}, "ground_state": {"method": "r²SCAN+rVV10", "program": "dft", "energy_above_hull_meV_per_atom": 55, "magnetic_order": "none"}, "notes_on_the_results": {"notes": ["No reliable coefficients were found. With the atoms free, the lowest eigenvalue of the elastic constants, which counts a shear's constant twice, is −17.8 GPa. That rests on the vibration at 13 cm⁻¹, a small error in which would change it greatly, so the calculation can't tell whether the crystal is mechanically stable. The lowest eigenvalue belongs to the strain ε₅, with x along a and y in the plane of a and b. What the strained cells gave in r²SCAN+rVV10 follows. Those numbers are for a cell that is held in this shape, and don't count as results. Elastic constants, with the atoms free and no field: C₁₁ = 29.1, C₁₂ = 11.0, C₁₃ = 10.0, C₂₂ = 32.6, C₂₃ = 18.4, C₃₃ = 31.9, C₄₄ = 14.2, C₅₅ = −8.9 and C₆₆ = 7.8 GPa. Piezoelectric stress coefficients, with x along a and y in the plane of a and b: e₁₅ = 2.79, e₂₄ = −0.02, e₃₁ = 0.18, e₃₂ = 0.11 and e₃₃ = 0.45 C/m².", "The lowest vibration at Γ, at 13 cm⁻¹, is too near zero to tell whether the crystal would distort."]}, "run_times": {"this_property": ["r²SCAN+rVV10 finite-difference Γ-point phonons with their ground state (20 atoms, 24 k-points): 2.1 min on 16 vCPUs (AMD EPYC).", "r²SCAN DFPT permittivity and Born charges with their ground state (20 atoms, 24 k-points, further k-points of its own for the field's response): 30 s on 16 vCPUs (Intel Xeon).", "r²SCAN+rVV10 single point with Berry-phase polarisation, 7 runs (20 atoms, 100 k-points): 14 to 38 s each on 16 vCPUs, summing to 2.6 min.", "Together these used 83 vCPU-minutes."]}}